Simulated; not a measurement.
{"series": "Loss of Br from MMe3Br as a radical, in the gas", "what_changes": "the central atom, M", "about": "These values are gathered from the members' own records, and the series may have further members that aren't given here. A pair of members is compared in the methods that have both. The methods disagree on it if two put it in opposite orders, each by more than any stated margin, and it's otherwise too close to tell if one is within that margin. Signs are counted likewise. A percentage is null where the mean size is within the margin. Agreement between methods doesn't show that they're right.", "quantities": [{"quantity": "the reaction's enthalpy at 298 K, in kJ/mol", "methods_and_checks": ["Single points, in Gaussian bases, on PBE0-D3(BJ) structures, with shared vibrational and spin–orbit terms. CCSD(T) is in a triple-zeta basis, with MP2's correction to quadruple zeta. A member may never have been made. The check that follows covers only the members that are marked as within it. On 36 measured main-group bond enthalpies (nearly all to H, halogens or alkyls, and none of them to Ga or In), ωB97M-V is off by a mean of 10 kJ/mol (3.1%), and passes the marks that were set beforehand."], "members": [{"member": "SiMe3Br", "note": "It's within the check.", "ωB97M-V": 421.2, "PBE0-D3(BJ)": 411.5, "r²SCAN-D4": 410.6, "ωB97M(2)": 425.1, "CCSD(T)": 419.8}, {"member": "GeMe3Br", "note": "It's within the check.", "ωB97M-V": 367.9, "PBE0-D3(BJ)": 373.6, "r²SCAN-D4": 372.2, "ωB97M(2)": 380.4, "CCSD(T)": 378.1}, {"member": "SnMe3Br", "note": "It's within the check.", "ωB97M-V": 352.7, "PBE0-D3(BJ)": 357.9, "r²SCAN-D4": 356.4, "ωB97M(2)": 363.7, "CCSD(T)": 360.9}], "agreement": {"margin": 4.0, "all methods": {"on_each_member's_sign": {"agree": 3, "disagree": 0}, "on_each_pair's_order": {"agree": 3, "disagree": 0}}, "PBE0-D3(BJ) against ωB97M-V": {"on_each_member's_sign": {"agree": 3, "disagree": 0}, "on_each_pair's_order": {"agree": 3, "disagree": 0}, "mean_difference": 0.4, "mean_absolute_difference_as_percent_of_the_mean_size": 1.8, "mean_absolute_difference_in_changes_between_members_as_percent_of_their_mean_size": 22.5}, "r²SCAN-D4 against ωB97M-V": {"on_each_member's_sign": {"agree": 3, "disagree": 0}, "on_each_pair's_order": {"agree": 3, "disagree": 0}, "mean_difference": -0.867, "mean_absolute_difference_as_percent_of_the_mean_size": 1.6, "mean_absolute_difference_in_changes_between_members_as_percent_of_their_mean_size": 21.8}, "ωB97M(2) against ωB97M-V": {"on_each_member's_sign": {"agree": 3, "disagree": 0}, "on_each_pair's_order": {"agree": 3, "disagree": 0}, "mean_difference": 9.13, "mean_absolute_difference_as_percent_of_the_mean_size": 2.4, "mean_absolute_difference_in_changes_between_members_as_percent_of_their_mean_size": 12.6}, "CCSD(T) against ωB97M-V": {"on_each_member's_sign": {"agree": 3, "disagree": 0}, "on_each_pair's_order": {"agree": 3, "disagree": 0}, "mean_difference": 5.67, "mean_absolute_difference_as_percent_of_the_mean_size": 1.7, "mean_absolute_difference_in_changes_between_members_as_percent_of_their_mean_size": 16.9}}}, {"quantity": "the length of the bond that breaks, in Å", "methods_and_checks": ["Relaxed in PBE0-D3(BJ), in the DFT code. On 33 measured gas-phase bond lengths, PBE0-D3(BJ) is off by a mean of 0.009 Å (0.5%), and passes the marks that were set beforehand."], "members": [{"member": "SiMe3Br", "PBE0-D3(BJ)": 2.248}, {"member": "GeMe3Br", "PBE0-D3(BJ)": 2.337}, {"member": "SnMe3Br", "PBE0-D3(BJ)": 2.509}]}]}